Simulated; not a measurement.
{"formula": "MgPt9Ga2", "space_group": "P4/mmm", "property": "optical response and colour of a metal", "method": {"name": "r²SCAN", "program": "dft", "known_error": "In our tests on 21 metals, its reflectance near 633 nm missed the measured one by 4 percentage points in the median, but by 19 to 28 in copper, TiN and AuAl₂, and in an earlier test by 38 in VN."}, "notes": ["The spectrum is that of independent particles, without local fields or spin–orbit coupling. The free electrons' damping isn't calculated, but taken as 0.1 eV. The transitions between bands are smeared by 0.1 eV, and their lifetimes, which would smooth peaks and dips, are left out.", "A reflectance is a flat surface's at normal incidence, and the colour is that of its mirror reflection in daylight. They and ε are means over polarisations. The film is free-standing and has that mean ε, and the sunlight is AM1.5G. The sphere is far smaller than the wavelength, and a value for a range is a mean over photon energy. The dip is the lowest clear local minimum from 390 to 750 nm, and its place is only rough.", "The lowest plasmon is taken as the first energy at which ε₁ rises through zero with an ε₂ under 2, or under 5 if that zero is sharp. The strongest peak of energy loss can lie far higher. Over 8 eV ε₁ often grazes zero, so the plasmon can be many eV wide, and another zero could have counted. Its energy hasn't been tested against measurement."], "structure": {"cell": {"a": 3.915, "c": 11.743}, "sites": [["Mg", "1a", 0, 0, 0], ["Pt", "1c", 0.5, 0.5, 0], ["Pt", "2e", 0, 0.5, 0.5], ["Pt", "2h", 0.5, 0.5, 0.3345], ["Pt", "4i", 0, 0.5, 0.1688], ["Ga", "2g", 0, 0, 0.334]], "relaxed_in": "r²SCAN", "starting_structure": "a calculated one, made by putting other elements into a structure from the Materials Project or the Crystallography Open Database and relaxing it with the learned potential PET-OMat"}, "values": {"unscreened_plasma_energy_of_free_electrons_eV": 4.58, "least_unscreened_plasma_energy_over_polarisations_eV": 4.09, "polarisation_of_plasmon_and_onset": "across c", "lowest_plasmon_eV": 20.94, "interband_onset_eV": null, "reflectance_percent": {"450 nm": 65, "550 nm": 63, "633 nm": 58, "650 nm": 56}, "permittivity_at_633_nm": {"ε1": 12, "ε2": 34}, "dip_in_reflectance": {"wavelength_nm": 690, "reflectance_percent": 54}, "interband_ε2": {"0.5 eV": 38, "0.75 eV": 44, "1 eV": 35, "1.25 eV": 27, "1.5 eV": 26, "2 eV": 35, "3 eV": 16, "5 eV": 5.9}, "colour_CIELAB": {"L*": 83, "a*": -4, "b*": -2, "C*": 4}, "sunlight_absorbed_by_an_opaque_piece_percent": 39, "daylight_through_a_10_nm_film_percent": 11, "width_of_hyperbolic_range_eV": 0.0, "absorption_of_a_small_sphere_in_water_um2_per_um3": {"400 to 700 nm": 10, "700 to 1350 nm": 4.5}, "mean_interband_ε2_from_800_to_2500_nm": 35}, "ground_state": {"method": "r²SCAN", "program": "dft", "energy_above_hull_meV_per_atom": 14, "magnetic_order": "none"}, "notes_on_the_results": {"notes": ["The free electrons' plasma energy is 4.58 eV (4.8 across c and 4.1 along c). The plasmon is given for light polarised across c, where the crystal conducts best. That polarisation's ε₁ first rises through zero at 1.12 eV, but with an ε₂ of 31 that is too damped to count as a plasmon. The lowest zero that is sharp, or has little loss, is the plasmon at 20.94 eV.", "Up to 8 eV, the mean ε₂ of the transitions between bands has a local peak of 38 at 2.2 eV. For light polarised across c, the ε₂ of the transitions between bands is already over 1 at 0.3 eV, the lowest energy that is looked at, so no onset is given. A clear window, in which it stays under 1 just above the plasmon, is looked for only where the plasmon lies under 5 eV.", "Between 0.5 and 5 eV, a small sphere of it in water absorbs with its most prominent peak at 4.88 eV, where its cross-section for each volume is 82 μm² per μm³ and ε is −2.0 + 6.0i. The sphere's plasmon needs ε₁ near −3.5 and a small ε₂.", "From 0.63 eV to 0.82 eV, ε₁ is negative for one polarisation and positive for another, and that is the widest of several such stretches. But to count as hyperbolic it has to be larger in size than ε₂ in both, and no such range is 0.05 eV wide. Within that stretch it comes nearest at 0.72 eV, where ε is −18 + 45i across c and 6.4 + 59i along c."]}, "run_times": {"this_property": ["r²SCAN single point with independent-particle optics (12 atoms, 324 k-points, 162-point k-mesh for the optics, 201 bands, k·p interpolation between the k-points): 2.3 min on 4 vCPUs (AMD EPYC)."]}}